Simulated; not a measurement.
{"formula": "V5Ga", "space_group": "Cmmm", "property": "altermagnetism and spin splitting", "method": {"name": "r²SCAN", "program": "dft", "known_error": "Its classing of a given order agreed with a second analysis for all 137 antiferromagnets in our tests, so it is as sure as the calculated order and structure."}, "notes": ["In the calculated order, spins are opposed in all of the V2–V2 pairs at 2.83 Å and in all of the V1–V2 pairs at 3.06 Å. An element's sites are numbered as they come in the structure. The real crystal's pattern can be another.", "The remaining notes are on the crystal's structure and ground state.", "r²SCAN can give a metal moments that are too large, or that the real one lacks, and can choose the wrong order."], "values": {"is_altermagnet": false, "largest_spin_moment_within_a_sphere_μB": 1.36}, "structure": {"cell": {"a": 4.26, "b": 12.501, "c": 3.088}, "sites": [["V", "2a", 0, 0, 0], ["V", "4i", 0, 0.3246, 0], ["V", "4j", 0, 0.1624, 0.5], ["Ga", "2c", 0.5, 0, 0.5]], "relaxed_in": "r²SCAN", "starting_structure": "a calculated one from the Alexandria database"}, "ground_state": {"method": "r²SCAN", "program": "dft", "energy_above_hull_meV_per_atom": 25, "magnetic_order": "antiferromagnetic"}, "notes_on_the_results": {"notes": ["It isn't an altermagnet, since a translation takes one spin's atoms to the other's, which makes the two spins' bands the same at every k-point. None of the orders that were searched is one."]}}